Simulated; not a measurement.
{"title": "On δ-ZnCl₂(100), one Zn atom takes 1 HCOO in exchange for the surface's halide", "sort": "ligand exchange", "process": "A model of a step in thermal atomic layer etching. Materials and reagents are varied systematically, so this pair needn't be a known or workable etch.", "surface": "δ-ZnCl₂(100). The reacting atom is one of the top Zn atoms, chosen for its low coordination. It starts with 4 Cl as neighbours, of which no Cl is terminal.", "notation": "Each energy is that of its equation's right side less the left, so it's negative where energy is released. What isn't in square brackets is a gas.", "series": [{"series": "On chlorides, heavier halides and chlorinated surfaces, a metal atom takes 1 HCOO in exchange for the surface's halide", "what_changes": "the surface", "here": "δ-ZnCl₂(100)"}, {"series": "On δ-ZnCl₂(100), one Zn atom takes 1 of an anionic ligand in exchange for the surface's halide", "what_changes": "the ligand", "here": "HCOO"}, {"series": "On δ-ZnCl₂(100), one Zn atom takes one HCOO after another", "what_changes": "their number", "here": 1}], "method": {"slab": "The slab was cut from the crystal, at r²SCAN+rVV10's lattice, as a stoichiometric and nonpolar one whose ending the learned potential PET-MAD chose. Both its sides were relaxed in r²SCAN+rVV10 before its lowest atoms were held. For this record DFT relaxed all but the 25 held atoms of the slab's 72 (Zn₂₄Cl₄₈), in a periodic cell of 14.26 by 14.26 Å at 64° (1.82 nm²) that is 30 Å high.", "dft": "Plane-wave PAW DFT in our DFT code, with a cutoff of 570 eV (around which the plane waves fade out), the Γ point alone, Gaussian smearing of 0.02 eV and a dipole correction. Each gas is one molecule in a box, at the same cutoff. Structures were converged on r²SCAN+rVV10's own forces, to 0.03 eV/Å unless a doubt says otherwise, by our optimiser, in which a learned potential only chooses the next point. Each energy is then a single point with a search for lower electronic states, magnetic ones included. The values in HSE06-D3(BJ), rev-vdW-DF2, RPBE and ωB97M-V are such single points on r²SCAN+rVV10's structures, and not those methods' own minima or saddles. RPBE has no dispersion term, so can put a state that dispersion binds, as it does a large adsorbed molecule, far too high.", "search": "Each changed surface was searched with the potential PET-MAD-S 1.6, learned from r²SCAN without spin, with D3(BJ) added, in 144 to 960 relaxations from random starts, short hot dynamics, ligands placed anew and hops of anions. Only forms in which every ligand is whole and bonded to the reacting atom, and no other metal atom has moved by over 1.6 Å, were counted. Those counts include a deeper search, from new starts and with more moves of anions, for the surface without its Zn atom and 2 Cl. The vacancy was also searched without the limit on moves. Molecules' shapes and spins were searched with the learned potential OrbMol-v2. DFT relaxed the lowest one or few of each, and its own lowest is given. A lower form may exist.", "crystal": "The bulk crystal is ZnCl₂ in the space group Pna2_1, relaxed in r²SCAN+rVV10, with a 4×3×4 mesh of k-points."}, "known_errors": ["This sort missed our check against the temperatures at which chlorosilanes and TiCl₄ begin to etch fluoride powders, which tests only an order. Over 17 cases, the energy of an atom's whole removal from one flat face in r²SCAN+rVV10 put 28 of 38 like pairs (74%) in the measured order, where the mark was 75% and chance gives 50%. Those cases rest on seven slabs, and no other ligand or sort of surface was tested.", "A search with twice the effort and another seed led DFT to a form of one of the changed surfaces over 0.1 eV lower in 11 of 46 repeated cases (by up to 1.33 eV). Those repeats were made without any deeper search. On halides, slabs with 1.5 to 2.1 times the atoms changed 12 cases' energies by 0.076 eV on average (2.1% of their mean size), and by at most 0.22. VASP, on the same structures and where it found the same total moments, changed 26 cases' energies by 0.035 eV on average (1.3% of their mean size), and by at most 0.18. A finer k-mesh changed 24 cases' energies by 0.007 eV on average (0.2% of their mean size), and by at most 0.08.", "With two or more ligands on the atom, one search alone can miss a far lower form. ", "Molecules and crystals passed our check of the changes between like cases, against measured or tabulated enthalpies, which include the vibrations that these energies lack. r²SCAN+rVV10's mean errors, with their shares of the enthalpies' mean size, were 0.17 eV (5%) for 19 sublimations of halides, 0.10 eV (9%) for 13 gaseous dimers and adducts, 0.31 eV (33%) for 9 gas reactions that each exchange two to four F for Cl (half of it from InF₃ alone) and 0.33 eV (35%) for 4 reactions that form gaseous acetylacetonates. In the first two groups its values mostly lie above the enthalpies. On r²SCAN+rVV10's structures the four shares were 4, 8, 50 and 52% in HSE06-D3(BJ); 11, 10, 39 and 46% in rev-vdW-DF2; 43, 42, 41 and 53% in RPBE; 4, 5, 35 and 24% in ωB97M-V.", "Energies are electronic ones, extrapolated to no smearing, with no zero-point, thermal or entropy terms and no spin–orbit coupling. They hold for this slab and coverage, and the slab's size wasn't varied for this case.", "These are differences between minima. No barrier was calculated, nor any decomposition of the ligands, and each gas is the one written molecule, though some would condense or form larger ones."], "values": [{"quantity": "energy to take up the last ligand from its acid", "definition": "[the starting surface] + HCOOH → [the surface with 1 HCOO on its Zn atom and 1 Cl fewer] + HCl", "eV": {"r²SCAN+rVV10": 0.15, "HSE06-D3(BJ)": 0.27, "rev-vdW-DF2": 0.22, "RPBE": 0.44, "ωB97M-V": 0.19}, "agreement": "The 4 methods with dispersion agree on the sign, and span 0.12 eV, or 80% of r²SCAN+rVV10's value. RPBE, without dispersion, has the same sign as r²SCAN+rVV10."}, {"quantity": "energy for the atom to leave with its ligands", "definition": "[the surface with 1 HCOO on its Zn atom and 1 Cl fewer] → [the surface without its Zn atom and 2 Cl] + ZnCl(HCOO)", "eV": {"r²SCAN+rVV10": 2.88, "HSE06-D3(BJ)": 2.86, "rev-vdW-DF2": 2.49, "RPBE": 1.3, "ωB97M-V": 2.8}, "agreement": "The 4 methods with dispersion agree on the sign, and span 0.39 eV, or 14% of r²SCAN+rVV10's value. RPBE, without dispersion, has the same sign as r²SCAN+rVV10."}, {"quantity": "energy for the atom to leave as its plain halide", "definition": "[the starting surface] → [the surface without its Zn atom and 2 Cl] + ZnCl₂", "eV": {"r²SCAN+rVV10": 2.59, "HSE06-D3(BJ)": 2.62, "rev-vdW-DF2": 2.22, "RPBE": 1.17, "ωB97M-V": 2.52}, "agreement": "The 4 methods with dispersion agree on the sign, and span 0.40 eV, or 15% of r²SCAN+rVV10's value. RPBE, without dispersion, has the same sign as r²SCAN+rVV10."}, {"quantity": "energy of the whole removal from this site", "definition": "[the starting surface] + HCOOH → [the surface without its Zn atom and 2 Cl] + ZnCl(HCOO) + HCl", "eV": {"r²SCAN+rVV10": 3.03, "HSE06-D3(BJ)": 3.14, "rev-vdW-DF2": 2.71, "RPBE": 1.74, "ωB97M-V": 2.99}, "agreement": "The 4 methods with dispersion agree on the sign, and span 0.43 eV, or 14% of r²SCAN+rVV10's value. RPBE, without dispersion, has the same sign as r²SCAN+rVV10."}, {"quantity": "energy of the vacancy's healing", "definition": "[the surface without its Zn atom and 2 Cl] → [the surface without its Zn atom and 2 Cl, with its other metal atoms free to change sites]", "eV": {"r²SCAN+rVV10": -0.78, "HSE06-D3(BJ)": -0.8, "rev-vdW-DF2": -0.72, "RPBE": -0.49, "ωB97M-V": -0.75}, "agreement": "The 4 methods with dispersion agree on the sign, and span 0.08 eV, or 10% of r²SCAN+rVV10's value. RPBE, without dispersion, has the same sign as r²SCAN+rVV10."}, {"quantity": "energy of the whole removal from the bulk crystal", "definition": "[one Zn atom's share of the bulk crystal] + HCOOH → ZnCl(HCOO) + HCl", "eV": {"r²SCAN+rVV10": 2.06, "HSE06-D3(BJ)": 2.14, "rev-vdW-DF2": 1.79, "RPBE": 1.01, "ωB97M-V": 2.03}, "agreement": "The 4 methods with dispersion agree on the sign, and span 0.35 eV, or 17% of r²SCAN+rVV10's value. RPBE, without dispersion, has the same sign as r²SCAN+rVV10."}], "notes": ["The energies of leaving and removal are to the vacancy at the atom's own site. Adding the energy of healing gives them once its neighbours have moved."], "states": {"about": "All of these are r²SCAN+rVV10's, unless a key names another method. An atom's number is its place in the cell, and a bonded neighbour is any atom within about 1.3 times the sum of the covalent radii. A slab's gap and edges are those of the whole thin slab at its k-points, surface states and underside included, so they aren't the material's own. Where a molecule has no bound empty level, its LUMO is a state of its box. The dipole is the whole cell's, and is positive where its positive end is on top. Numbers differ from state to state. Positions are those of the reacting atom, its ligands and their bonded neighbours, or of the atoms around a vacancy, with the vacuum along +z.", "each": [{"state": "the starting surface", "formula": "Zn₂₄Cl₄₈", "bonded_neighbours_Å": {"Zn21": "Cl45 2.27, Cl48 2.27, Cl63 2.29, Cl62 2.31"}, "bonds_that_tie_it_to_the_surface_Å": {"Zn21": [2.27, 2.27, 2.29, 2.31]}, "bader_charges_e": {"Zn21": 1.19}, "gap_eV": {"r²SCAN+rVV10": 3.82, "HSE06-D3(BJ)": 4.74}, "band_edges_from_the_vacuum_eV": {"r²SCAN+rVV10": {"highest_filled": -7.2, "lowest_empty": -3.38}, "HSE06-D3(BJ)": {"highest_filled": -7.83, "lowest_empty": -3.09}}, "dipole_e_Å": 0.49, "positions_Å": "Zn21 11.65 11.70 14.50; Cl45 13.78 12.43 14.23; Cl48 10.77 11.55 12.42; Cl62 10.35 13.33 15.52; Cl63 11.75 9.76 15.71"}, {"state": "the surface with 1 HCOO on its Zn atom and 1 Cl fewer", "formula": "Zn₂₄CHO₂Cl₄₇", "other_starts_relaxed_by_dft_lie_higher_by_eV": [0.05, 0.34, 0.35], "bonded_neighbours_Å": {"Zn21": "O72 1.97, Cl45 2.28, Cl62 2.29, Cl48 2.30"}, "bonds_that_tie_it_to_the_surface_Å": {"Zn21": [2.28, 2.29, 2.3]}, "ligands'_bonds_to_metal_atoms_Å": ["HCOO: O72–Zn21 1.97, O74–Zn19 1.93"], "rise_from_its_starting_place_Å": 0.25, "bader_charges_e": {"Zn21": 1.25, "O72": -1.22, "O74": -1.28, "sum over the ligands": -0.69}, "gap_eV": {"r²SCAN+rVV10": 3.86, "HSE06-D3(BJ)": 4.79}, "band_edges_from_the_vacuum_eV": {"r²SCAN+rVV10": {"highest_filled": -7.08, "lowest_empty": -3.22}, "HSE06-D3(BJ)": {"highest_filled": -7.72, "lowest_empty": -2.93}}, "dipole_e_Å": 0.6, "positions_Å": "Zn19 8.88 14.95 13.99; Zn21 11.82 11.56 14.76; Cl45 13.89 12.39 14.24; Cl48 10.89 11.53 12.66; Cl62 11.81 9.53 15.81; O72 11.17 12.54 16.34; C73 10.44 13.51 16.04; O74 10.17 13.81 14.85; H75 10.02 14.10 16.87"}, {"state": "HCOOH", "formula": "CH₂O₂", "bonded_neighbours_Å": {"H1": "O2 0.97"}, "bader_charges_e": {"H1": 0.59, "O4": -1.21}}, {"state": "HCl", "formula": "HCl", "bonded_neighbours_Å": {"H1": "Cl2 1.28"}, "bader_charges_e": {"H1": 0.29, "Cl2": -0.29}}, {"state": "the surface without its Zn atom and 2 Cl", "formula": "Zn₂₃Cl₄₆", "other_starts_relaxed_by_dft_lie_higher_by_eV": [0.04, 0.05, 0.1, 0.15, 0.31], "bonded_neighbours_Å": {"Cl47": "Zn15 2.44, Zn20 2.44, Zn19 2.46", "Cl44": "Zn15 2.26, Zn16 2.30", "Zn15": "Cl40 2.25, Cl41 2.26, Cl44 2.26, Cl47 2.44", "Zn19": "Cl57 2.24, Cl51 2.25, Cl55 2.25, Cl47 2.46", "Zn16": "Cl39 2.25, Cl60 2.26, Cl44 2.30, Cl59 2.32", "Zn11": "Cl38 2.26, Cl45 2.29, Cl58 2.29, Cl35 2.30", "Cl60": "Zn16 2.26, Zn9 2.28", "Zn9": "Cl33 2.26, Cl60 2.28, Cl42 2.30, Cl56 2.31"}, "gap_eV": {"r²SCAN+rVV10": 3.77, "HSE06-D3(BJ)": 4.7}, "dipole_e_Å": 0.41, "positions_Å": "Zn9 18.07 11.44 13.93; Zn11 4.97 19.63 13.51; Zn15 12.40 14.30 13.36; Zn16 15.79 14.43 14.36; Zn19 8.75 14.84 13.84; Cl44 13.97 13.02 14.37; Cl47 10.38 13.01 13.81; Cl60 17.35 13.09 15.32"}, {"state": "ZnCl(HCOO)", "formula": "ZnCHO₂Cl", "bonded_neighbours_Å": {"Zn1": "O3 2.01, O5 2.01, Cl2 2.07, C4 2.31"}, "bader_charges_e": {"Zn1": 1.22, "Cl2": -0.57, "O3": -1.22, "O5": -1.22}, "homo_lumo_gap_eV": {"r²SCAN+rVV10": 5.7, "HSE06-D3(BJ)": 6.83}, "positions_Å": "Zn1 8.36 9.04 8.19; Cl2 9.50 10.75 8.43; O3 7.91 7.46 7.03; C4 7.07 7.13 7.93; O5 6.94 7.84 8.97; H6 6.47 6.23 7.80"}, {"state": "ZnCl₂", "formula": "ZnCl₂", "bonded_neighbours_Å": {"Zn1": "Cl3 2.05, Cl2 2.05"}, "bader_charges_e": {"Zn1": 1.09, "Cl3": -0.55}}, {"state": "the surface without its Zn atom and 2 Cl, with its other metal atoms free to change sites", "formula": "Zn₂₃Cl₄₆", "other_starts_relaxed_by_dft_lie_higher_by_eV": [0.44, 0.49], "bonded_neighbours_Å": {"Zn15": "Cl60 2.26, Cl59 2.27, Cl39 2.27, Cl40 2.28", "Cl60": "Zn20 2.25, Zn15 2.26", "Cl59": "Zn15 2.27, Zn19 2.27", "Zn20": "Cl60 2.25, Cl47 2.27, Cl49 2.27, Cl46 2.28", "Zn11": "Cl43 2.25, Cl45 2.27, Cl52 2.28, Cl56 2.31", "Cl45": "Zn10 2.27, Zn11 2.27", "Zn14": "Cl48 2.27, Cl38 2.28, Cl61 2.30, Cl58 2.31", "Zn10": "Cl51 2.25, Cl32 2.26, Cl45 2.27, Cl33 2.27"}, "gap_eV": {"r²SCAN+rVV10": 3.81, "HSE06-D3(BJ)": 4.74}, "dipole_e_Å": 0.57}]}, "run_times": ["r²SCAN+rVV10 relaxation in our DFT code, with the learned potential PET-MAD choosing the steps, 15 runs (69 to 75 atoms): 26 to 64 s each on 16 vCPUs (AMD EPYC, Intel Xeon).", "r²SCAN+rVV10 single point in our DFT code, with a search for lower electronic states, 15 runs (69 to 75 atoms): 45 to 126 s each on 16 vCPUs (AMD EPYC, AMD EPYC 9755, Intel Xeon, Intel Xeon 6975P-C).", "search for low forms with the learned potential PET-MAD and D3(BJ), 5 runs (69 to 75 atoms): 758 to 3,080 s each on 16 vCPUs (AMD EPYC, Intel Xeon).", "search for low forms with the learned potential PET-MAD and D3(BJ) (72 atoms): 1,075 s on 32 vCPUs (AMD EPYC).", "rev-vdW-DF2 single point in our DFT code, with a search for lower electronic states, 4 runs (69 to 75 atoms): 39 to 87 s each on 16 vCPUs (AMD EPYC, Intel Xeon).", "RPBE single point in our DFT code, with a search for lower electronic states, 4 runs (69 to 75 atoms): 20 to 52 s each on 16 vCPUs (AMD EPYC, Intel Xeon).", "HSE06-D3(BJ) single point in our DFT code, with a search for lower electronic states (72 atoms): 16 s on one H100.", "ωB97M-V single point in our DFT code, with a search for lower electronic states, 3 runs (69 to 75 atoms): 34 to 44 s each on one H200.", "HSE06-D3(BJ) single point in our DFT code, with a search for lower electronic states, 2 runs (69 to 75 atoms): 14 s each on one H200.", "search for a molecule's low forms with the learned potential OrbMol-v2, 4 runs (2 to 6 atoms): 9 to 22 s each on 8 vCPUs (AMD EPYC).", "r²SCAN+rVV10 relaxation of a molecule in our DFT code, with the learned potential OrbMol-v2 choosing the steps, 4 runs (2 to 6 atoms): 13 to 28 s each on 16 vCPUs (AMD EPYC, Intel Xeon).", "r²SCAN+rVV10 single point of a molecule in our DFT code, with a search for lower electronic states, 4 runs (2 to 6 atoms): 37 to 79 s each on 8 vCPUs (AMD EPYC, AMD EPYC 9755).", "rev-vdW-DF2 single point of a molecule in our DFT code, with a search for lower electronic states, 4 runs (2 to 6 atoms): 21 to 49 s each on 8 vCPUs (AMD EPYC, AMD EPYC 9755).", "RPBE single point of a molecule in our DFT code, with a search for lower electronic states, 4 runs (2 to 6 atoms): 9 to 21 s each on 8 vCPUs (AMD EPYC, AMD EPYC 9755).", "HSE06-D3(BJ) single point of a molecule in our DFT code, with a search for lower electronic states, 3 runs (2 to 5 atoms): 17 to 28 s each on 8 vCPUs (AMD EPYC).", "ωB97M-V single point of a molecule in our DFT code, with a search for lower electronic states, 3 runs (2 to 5 atoms): 60 to 72 s each on 8 vCPUs (AMD EPYC).", "HSE06-D3(BJ) single point in our DFT code, with a search for lower electronic states (69 atoms): 200 s on 16 vCPUs (AMD EPYC).", "ωB97M-V single point in our DFT code, with a search for lower electronic states (69 atoms): 724 s on 16 vCPUs (AMD EPYC).", "HSE06-D3(BJ) single point of a molecule in our DFT code, with a search for lower electronic states (6 atoms): 11 s on one H100.", "ωB97M-V single point of a molecule in our DFT code, with a search for lower electronic states (6 atoms): 17 s on one H100.", "r²SCAN+rVV10 single point of the bulk crystal in our DFT code, with a search for lower electronic states (12 atoms): 8 s on 16 vCPUs (AMD EPYC).", "rev-vdW-DF2 single point of the bulk crystal in our DFT code, with a search for lower electronic states (12 atoms): 7 s on 16 vCPUs (AMD EPYC).", "RPBE single point of the bulk crystal in our DFT code, with a search for lower electronic states (12 atoms): 6 s on 16 vCPUs (AMD EPYC).", "HSE06-D3(BJ) single point of the bulk crystal in our DFT code, with a search for lower electronic states (12 atoms): 15 s on one H200.", "ωB97M-V single point of the bulk crystal in our DFT code, with a search for lower electronic states (12 atoms): 20 s on one H200."]}